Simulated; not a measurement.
{"formula": "Cs2Ni2PdS4", "space_group": "Fmmm", "property": "Bader charges", "method": {"name": "r²SCAN+rVV10, with Bader's analysis of the density", "program": "our DFT code", "known_error": "In our tests on over 100 crystals, our DFT code's and VASP's mean charges of an element differed by 0.01 e in the median, and by about 0.3 e at most, in perchlorates, where our DFT code's match a calculation with all the electrons."}, "notes": ["A Bader charge is not an oxidation state: in a salt it's usually smaller, and in an alloy it also counts how the atoms share the space.", "Our own script averages the atoms' charges, and gives any maximum of the density on a bond between two like atoms of a non-metal or metalloid to those atoms.", "The remaining notes are on the crystal's structure and ground state.", "The gap in r²SCAN+rVV10 is typically 20 to 30% too narrow, by our tests."], "values": {"mean_charges_e": {"Cs": 0.8, "Ni": 0.5, "Pd": 0.23, "S": -0.71}, "mean_basin_volumes_Å3": {"Cs": 34.6, "Ni": 13.4, "Pd": 19.1, "S": 25.7}}, "structure": {"cell": {"a": 5.914, "b": 10.462, "c": 14.082}, "sites": [["Cs", "8i", 0, 0, 0.3363], ["Ni", "8e", 0.25, 0.25, 0], ["Pd", "4a", 0, 0, 0], ["S", "16m", 0, 0.1768, 0.103]], "relaxed_in": "r²SCAN+rVV10", "starting_structure": "a calculated one from the Open Quantum Materials Database"}, "ground_state": {"method": "r²SCAN+rVV10", "program": "our DFT code", "energy_above_hull_meV_per_atom": 4, "magnetic_order": "none"}, "run_times": {"this_property": ["Our DFT code, r²SCAN+rVV10 single point with Bader charges (9 atoms, 240 k-points): 19 s on 4 vCPUs (AMD EPYC)."]}}